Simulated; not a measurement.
{"formula": "ZnInF6", "space_group": "R-3", "property": "magnetic moments under pressure", "method": {"name": "r²SCAN, from cells of slightly less and more volume with the shape and atoms relaxed, at 0 K", "program": "dft", "known_error": "In our tests of r²SCAN on three strongly magnetic metals, the net moment's fall with pressure was within 12% of the measured one in two of them, but three times too small in YFe₂, and in 29 crystals whose d ln m/d ln V was 1 or more, another meta-GGA found no magnetic order in half, and typically differed by a factor of two in the rest."}, "notes": ["The remaining notes are on the crystal's structure and ground state.", "Without a U, r²SCAN can turn an insulating oxide or halide with moments into a metal.", "r²SCAN can give a metal moments that are too large, or that the real one lacks, and can choose the wrong order."], "caution": "The crystal's structure or ground state is in some doubt; see the notes after the results.", "structure": {"cell": {"a": 5.093, "c": 13.971}, "sites": [["Zn", "3a", 0, 0, 0], ["In", "3b", 0, 0, 0.5], ["F", "18f", 0.0157, 0.3687, 0.7473]], "relaxed_in": "r²SCAN", "starting_structure": "a calculated one from the Alexandria database"}, "values": {"log_moment_slope_with_log_volume": 0.02, "hydrostatic_bulk_modulus_GPa": 22.8}, "ground_state": {"method": "r²SCAN", "program": "dft", "energy_above_hull_meV_per_atom": 79, "magnetic_order": "ferromagnetic"}, "notes_on_the_results": {"notes": ["With 2% less and more volume (steps of 0.02 in ln V), and the shape and atoms relaxed, in the same magnetic order, the pressure changes by +0.49 and −0.42 GPa, which is a bulk modulus of 22.8 GPa. Each 1% of volume changes a by 0.55% and c by −0.10%.", "The integral of the spin density's size, which is 0.14 μB per atom, changes by −0.04% when squeezed and by +0.03% when stretched, so d ln m/d ln V is 0.02. The net moment doesn't change.", "The remaining notes are on the crystal's structure and ground state.", "A distortion to a lower symmetry strains the crystal by up to 2.8% and shifts atoms by up to 0.03 Å, which is averaged out in the structure that is given."]}, "run_times": {"this_property": ["r²SCAN relaxation in a fixed cell, 11 runs (16 atoms, 420 k-points, spin-polarised): from 34 s (3 steps) to 99 s (5 steps) on 16 vCPUs (AMD EPYC), summing to 12 min."]}}